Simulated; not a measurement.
{"formula": "Sb2Se3", "space_group": "R-3m", "property": "surface energy and band edges", "of": {"face": "(0 1 -1 8)", "termination": "Se, with Sb at 0.23 Å beneath it as cut"}, "method": {"name": "r²SCAN+rVV10 on a slab", "program": "dft"}, "notes": ["The cut breaks 7.4 Sb–Se (2.79 to 2.99 Å) bonds per nm², for the two new faces together.", "The slab is bare and stoichiometric. A learned potential (PET-OMat) chose its cut and starting positions, from which r²SCAN+rVV10 relaxed it.", "The values leave out spin–orbit coupling.", "The remaining notes are on the crystal's structure and ground state.", "With spin–orbit coupling a gap in r²SCAN+rVV10 is usually too narrow, so it needn't be nearer the real one than the gap without."], "caution": "Some of these results are doubtful; see the notes after them.", "values": {"surface_energy_J_per_m2": null, "ionisation_energy_eV": null, "electron_affinity_eV": null}, "structure": {"cell": {"a": 4.03, "c": 28.992}, "sites": [["Sb", "6c", 0, 0, 0.3981], ["Se", "3a", 0, 0, 0], ["Se", "6c", 0, 0, 0.2153]], "relaxed_in": "r²SCAN+rVV10", "starting_structure": "a calculated one from the Open Quantum Materials Database", "slab": {"atoms": 30, "thickness_A": 15.1, "surface_cell": {"a": 4.03, "b": 13.42, "gamma": 90.0}}}, "ground_state": {"method": "r²SCAN+rVV10", "program": "dft", "energy_above_hull_meV_per_atom": 17, "magnetic_order": "none"}, "notes_on_the_results": {"notes": ["More than 3.5 Å below the face, neighbouring atoms move 0.5 Å against each other as the slab relaxes, so it may no longer be a piece of this crystal. So its figures are unreliable, and none is given as a value.", "The remaining notes are on the crystal's structure and ground state.", "The crystal lies 17 meV per atom above another structure of this formula, a measured one (COD 1537807) in space group Pnma, whose strongest bonds, judged by their lengths, form chains.", "In r²SCAN+rVV10, a gap as narrow as this crystal's is often half the real one, or less."], "on_the_method": {"known_error": "None applies, since it gives no value."}}, "run_times": {"this_property": ["The learned potential PET-OMat, first guess at the structure, which DFT may not use (5 atoms): 8 s on 4 vCPUs (Intel Xeon).", "The learned potential PET-OMat, screening and relaxations of candidate slabs, 3 runs (at most 128 atoms): from 38 s (1 face) to 1.9 min (14 faces) on 16 vCPUs (AMD EPYC), summing to 3.3 min.", "r²SCAN+rVV10 relaxation in a fixed cell (10 atoms, 36 k-points, cell with vacuum, 4 steps): 12 s on 4 vCPUs (AMD EPYC).", "r²SCAN+rVV10 relaxation in a fixed cell, 4 runs (cell with vacuum): from 8 s (15 atoms, 36 k-points, 2 steps) to 73 s (45 atoms, 12 k-points, 7 steps) on 16 vCPUs (AMD EPYC), summing to 2.9 min.", "r²SCAN+rVV10 single point, 7 runs: from 6 s (10 atoms, 16 k-points, cell with vacuum) to 27 s (30 atoms, 4 k-points, cell with vacuum) on 4 vCPUs (AMD EPYC), summing to 95 s.", "r²SCAN+rVV10 single point, 3 runs (cell with vacuum): from 17 s (30 atoms, 21 k-points) to 35 s (45 atoms, 14 k-points) on 16 vCPUs (AMD EPYC), summing to 72 s.", "r²SCAN+rVV10 single point with band energies, 2 runs (cell with vacuum): 10 s (15 atoms, 49 k-points, bands at 16 k-points) and 1.7 min (45 atoms, 14 k-points, bands at 24 k-points) on 16 vCPUs (AMD EPYC).", "r²SCAN+rVV10 single point with band energies, 2 runs (5 atoms, bands at 1 k-point): 6 s (121 k-points) and 6 s (147 k-points) on 4 vCPUs (AMD EPYC).", "HSE06 single point with band energies, 3 runs (5 atoms, 121 k-points): from 12 s to 34 s (both of those: bands at 3 k-points) on 16 vCPUs, summing to 62 s.", "HSE06 single point, 2 runs (cell with vacuum): 28 s (10 atoms, 16 k-points) and 19 min (30 atoms, 4 k-points) on 16 vCPUs (AMD EPYC).", "Together these used 8.0 vCPU-hours.", "These runs were for 3 cuts of its faces together."]}}